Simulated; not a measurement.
{"formula": "AgIrTeO6", "space_group": "P-31c", "property": "electronic permittivity and Born charges", "method": {"name": "HSE06 perturbation theory, with the ions held, on the structure from r²SCAN, in its magnetic order and averaged over that order's domains", "program": "dft", "known_error": "In our tests of HSE06 on 15 magnetic insulators, beside four in which it gave no value or didn't finish, the electronic permittivity was typically 6% from the measured one, and no crystal's mean error was much over 10%, except in two compounds of Eu, whose values were 20 and 51% too high, but no tested crystal had a moment on a 4d or 5d metal."}, "notes": ["The indices and the reflectance, at normal incidence, hold well below the gap and above the vibrations, and the polarisability is by Clausius and Mossotti's relation. A single permittivity is a mean over directions, and the single index and the reflectance follow from the mean electronic permittivity. The principal indices are listed lowest first, and the birefringence is their spread.", "Tensors have x along a and y in the plane of a and b, and a Born tensor is that of the atom at its site's listed position, with a row for each direction of the field.", "The structure's stability wasn't tested in HSE06.", "The remaining notes are on the crystal's structure and ground state.", "The magnetic orders were compared without spin–orbit coupling, which is strong on Ir, and can change which is lowest.", "r²SCAN can choose the wrong magnetic order, or give one to a crystal that really has none."], "caution": "Some of these results are doubtful; see the notes after them.", "structure": {"cell": {"a": 5.224, "c": 9.811}, "sites": [["Ag", "2b", 0, 0, 0], ["Ir", "2c", "1/3", "2/3", 0.25], ["Te", "2d", "2/3", "1/3", 0.25], ["O", "12i", -0.0008, 0.3734, 0.1404]], "relaxed_in": "r²SCAN", "starting_structure": "a calculated one from the Alexandria database"}, "values": {"electronic_permittivity": 8.57, "refractive_index": 2.93, "principal_refractive_indices": [2.633, 3.063, 3.063], "birefringence": 0.43, "reflectance_below_the_gap": 0.241, "electronic_polarisability_Å3_per_formula_unit": 19.8, "electronic_permittivity_tensor": [[9.38, 0, 0], [0, 9.38, 0], [0, 0, 6.93]], "born_charges_e": [{"site": "Ag", "mean": 1.22, "tensor": [[1.35, -0.22, 0], [0.22, 1.35, 0], [0, 0, 0.96]]}, {"site": "Ir", "mean": 5.19, "tensor": [[6.08, 0, 0], [0, 6.08, 0], [0, 0, 3.41]]}, {"site": "Te", "mean": 4.71, "tensor": [[6.45, 0, 0], [0, 6.45, 0], [0, 0, 1.21]]}, {"site": "O", "mean": -1.85, "tensor": [[-2.19, -0.76, -0.03], [-1.7, -2.44, -0.5], [-0.41, -0.65, -0.93]]}]}, "ground_state": {"method": "r²SCAN", "program": "dft", "energy_above_hull_meV_per_atom": 22, "magnetic_order": "antiferromagnetic", "kind_of_order_is_decided_in_this_method": false}, "notes_on_the_results": {"notes": ["Where the gap without exact exchange is narrow or closed, as it is here, HSE06's electronic permittivity can be far off.", "Spin–orbit coupling closes the gap in r²SCAN, so these values, which leave it out, may be far off.", "The remaining notes are on the crystal's structure and ground state.", "The magnetic order is undecided, since the states that were compared may fill their orbitals differently.", "Without a U, the gap in r²SCAN of a compound with moments on an open d shell can be several times too narrow."]}, "run_times": {"this_property": ["HSE06 single point (18 atoms, 40 k-points, spin-polarised): 75 s on 16 vCPUs (AMD EPYC).", "HSE06 DFPT permittivity and Born charges with their ground state (18 atoms, 40 k-points, further k-points of its own for the field's response, spin-polarised): 7.7 min on 32 vCPUs (AMD EPYC).", "Together these used 4.4 vCPU-hours."]}}